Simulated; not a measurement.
{"formula": "MnS2O6F2", "space_group": "P-3", "property": "effective masses", "method": {"name": "r²SCAN+U+rVV10 without spin–orbit coupling or phonons, as the bare bands' conductivity masses, averaged over each edge's carriers at 300 K", "program": "The DFT code and BoltzTraP2 26.3.1"}, "notes": ["A carrier's mass is the harmonic mean over directions.", "The distance to the next band is the least at one k-point, among the states within 0.1 eV of the edge.", "The masses are averaged over magnetic domains.", "The moments are held in their order, which a real crystal may have lost at 300 K. Another order, even of nearly the same energy, can halve or double a heavy mass.", "Values are capped at 50 mₑ. A heavier mass is only rough, and the interpolation's noise can make it far too light.", "These masses can depend strongly on the U, and with the same U two codes differed by a quarter in one of our tests. Real carriers in such a crystal may hop as small polarons, which are left out.", "The remaining notes are on the crystal's structure and ground state.", "In our tests on oxides of divalent Mn or Ni, the gap in r²SCAN with a U was mostly too narrow, by up to 1.8 eV.", "r²SCAN+U+rVV10 can choose the wrong magnetic order, or give one to a crystal that really has none."], "caution": "Some of these results are doubtful; see the notes after them.", "values": {"electron_mass_mₑ": 0.61, "electron_masses_by_direction_mₑ": {"in the ab plane": 0.59, "along c": 0.63}, "electron_density_of_states_mass_mₑ": 0.6, "effective_density_of_conduction_states_at_300_K_per_cm3": 1.2e+19, "distance_to_the_next_conduction_band_of_its_spin_eV": 0.32, "hole_mass_mₑ": 7.2, "hole_masses_by_direction_mₑ": {"in the ab plane": 5.0, "along c": "over 50"}, "hole_density_of_states_mass_mₑ": 11, "effective_density_of_valence_states_at_300_K_per_cm3": 8.9e+20, "distance_to_the_next_valence_band_of_its_spin_eV": 0.03}, "structure": {"cell": {"a": 5.104, "c": 6.683}, "sites": [["Mn", "1a", 0, 0, 0], ["S", "2d", "1/3", "2/3", 0.2391], ["O", "6g", 0.0769, 0.3755, 0.188], ["F", "2d", "1/3", "2/3", 0.4723]], "relaxed_in": "r²SCAN+U+rVV10 (U = 1.7 eV on Mn)", "starting_structure": "a guess, made by putting other elements into another crystal's structure, and relaxing or resizing it with learned potentials"}, "ground_state": {"method": "r²SCAN+U+rVV10", "program": "dft", "energy_above_hull_meV_per_atom": 0, "magnetic_order": "antiferromagnetic"}, "notes_on_the_results": {"notes": ["Holes: 4.97 mₑ in the ab plane and 74 along c, with a harmonic mean of 7.21. Their density-of-states mass, with all bands and valleys, is 10.8 mₑ. At the edge's own wavevector, the next band of its spin lies 0.16 eV lower. Among the states within 0.1 eV of the edge, that vertical distance falls to about 0.03 eV.", "The magnetic cell is twice as large as the crystal's primitive cell. That folds the bands, so the next band can be the same one, brought from another wavevector."], "on_the_method": {"known_error": "We have no test on magnets or on bands as narrow as its holes', whose masses depend strongly on the functional and the U, and whose real carriers often hop as small polarons."}}, "run_times": {"this_property": ["r²SCAN+U+rVV10 single point with band energies, 5 runs (22 atoms, 144 k-points, spin-polarised): from 33 s (bands at 100 k-points) to 83 s (bands at 320 k-points) on 16 vCPUs (AMD EPYC), summing to 4.7 min.", "BoltzTraP2, band interpolation and Boltzmann transport (22 atoms, 12 bands, 561 irreducible k-points): 14 s on 4 vCPUs (AMD EPYC).", "Together these used 76 vCPU-minutes."]}}